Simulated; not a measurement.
{"formula": "MgAl2O4", "space_group": "R3m", "property": "band gap", "method": {"name": "HSE06, without phonons or spin–orbit coupling, but for the values that name the coupling", "program": "dft"}, "notes": ["Coordinates of k are in the reciprocal axes of the conventional cell."], "values": {"band_gap_eV": 6.66, "gap_type": "direct", "valence_top_at": "Γ", "conduction_bottom_at": "Γ", "least_direct_gap_eV": 6.66, "band_gap_with_spin_orbit_eV": 6.65}, "structure": {"cell": {"a": 5.714, "c": 56.018}, "sites": [["Mg", "3a", 0, 0, 0], ["Mg", "3a", 0, 0, 0.0605], ["Mg", "3a", 0, 0, 0.2493], ["Mg", "3a", 0, 0, 0.3112], ["Mg", "3a", 0, 0, 0.4044], ["Mg", "3a", 0, 0, 0.4989], ["Mg", "3a", 0, 0, 0.5618], ["Mg", "3a", 0, 0, 0.8117], ["Al", "3a", 0, 0, 0.1558], ["Al", "3a", 0, 0, 0.6554], ["Al", "3a", 0, 0, 0.7496], ["Al", "3a", 0, 0, 0.9056], ["Al", "9b", 0.1645, 0.8355, 0.1139], ["Al", "9b", 0.164, 0.836, 0.3634], ["Al", "9b", 0.1664, 0.8336, 0.8639], ["Al", "9b", 0.1666, 0.8334, 0.6139], ["O", "3a", 0, 0, 0.0961], ["O", "3a", 0, 0, 0.2145], ["O", "3a", 0, 0, 0.3453], ["O", "3a", 0, 0, 0.4635], ["O", "3a", 0, 0, 0.5962], ["O", "3a", 0, 0, 0.7174], ["O", "3a", 0, 0, 0.8463], ["O", "3a", 0, 0, 0.9648], ["O", "9b", 0.146, 0.854, 0.6774], ["O", "9b", 0.1484, 0.8516, 0.9274], ["O", "9b", 0.149, 0.851, 0.1774], ["O", "9b", 0.1631, 0.8369, 0.4282], ["O", "9b", 0.1795, 0.8205, 0.0481], ["O", "9b", 0.1849, 0.8151, 0.2999], ["O", "9b", 0.1848, 0.8152, 0.5501], ["O", "9b", 0.1857, 0.8143, 0.8004]], "relaxed_in": "r²SCAN", "starting_structure": "a calculated one from the Materials Project"}, "ground_state": {"method": "r²SCAN", "program": "dft", "energy_above_hull_meV_per_atom": 7, "band_gap_eV": 5.66, "magnetic_order": "none"}, "notes_on_the_results": {"notes": ["The valence bands are as high at a point near k = (0.14, 0, 0), to within 0.01 eV.", "The gap with spin–orbit coupling is HSE06's, less the 0.01 eV that the coupling takes from the gap in r²SCAN on this structure.", "The remaining notes are on the crystal's structure and ground state.", "The crystal lies 7 meV per atom above another structure of this formula, a measured one (COD 9005807) in space group Fd-3m."], "on_the_method": {"known_error": "In our tests on 19 crystals other than halides to which it gave over 6 eV, HSE06 missed the measured gap, mostly an edge of absorption, by 0.65 eV on average, and was usually too narrow."}}, "run_times": {"this_property": ["HSE06 single point with band energies (56 atoms, 16 k-points, bands at 3 k-points): 96 s on 16 vCPUs (AMD EPYC).", "r²SCAN+SOC single point with band energies (56 atoms, 16 k-points, with a search for the band edges over many further k-points): 2.4 min on 16 vCPUs (AMD EPYC).", "Together these used 64 vCPU-minutes.", "Of these, the runs added for a study of the band edges with spin–orbit coupling (methods run: r²SCAN+SOC) used 38 vCPU-minutes.", "A calculation may also rest on runs that weren't added for it."]}}